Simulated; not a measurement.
{"property": "XPS core-level shifts at a defect", "host": "α-Al₂O₃", "formula": "Al2O3", "space_group": "R-3c", "defect": "As on a site of Al", "symbol": "As_Al(-2)", "charge": -2, "series": ["Core-level shifts of As in α-Al₂O₃", "Core-level shifts of the host's atoms around a guest on a site of Al in α-Al₂O₃"], "method": "Every value is calculated by DFT, and not measured, in the plane-wave PAW program VASP 6.6.1. The cell has 190 sites, on a lattice from r²SCAN in our DFT code, with one mean-value k-point, a cutoff of 410 eV and the PAW files Al_GW, As_GW and O. The start is the lowest state of this charge in an earlier search of many sites, shapes and spins, in r²SCAN and HSE06. Its relaxation is in the meta-GGA r²SCAN, as a closed shell. That state's bonds, charges and core levels are used to choose at most three atoms, within 5.5 Å of the defect. On that structure, r²SCAN, the screened hybrid HSE06 and the GGA PBEsol give each one's binding energy as the difference of two total energies (ΔSCF), without and with a whole core hole. Its electron leaves the cell, the valence electrons relax, and the atoms and the other core electrons are held. The hole has no spin, and there is no spin–orbit coupling. Such an energy holds a constant of the PAW file, so only its shift is given, from a reference in the same supercell. Our own code aligns each cell with the perfect one by its far atoms' core levels, and takes out the potential of a charged defect's images, as Kumagai and Oba's point charges (Phys. Rev. B 89, 195205) in the crystal's calculated static permittivity. Bader charges are from critic2, with the smooth valence density summed in the whole density's basins, so they can differ from all-electron ones. The warm-ups start from neutral atoms' density, which in a charged cell draws a harmless warning from VASP's mixer (BRMIX).", "definitions": "A positive shift is to a higher binding energy. It's that between two peaks of one sample, with one Fermi level, in the limit of few defects. A defect that moves the Fermi level also moves all the peaks together, which isn't counted. A charged defect's own potential is counted, with no screening by free carriers or by a nearby defect of the other sign. The initial-state part is from the Kohn–Sham core level in the ground state, and the screening part is the rest, which is negative where the electrons screen the hole better than at the reference. The final state is the one that an SCF with a closed shell reached, and there are no satellites, widths or intensities. Few atoms lie beside a dilute defect, so a shift doesn't show that its peak could be seen. A small v is a vacancy.", "lab_check": "This method missed its lab check, whose mark was a mean miss of 25%. On 36 shifts of a host's atom with one or two known bonds changed, r²SCAN's mean miss was 0.63 eV, or 56% of the measured shifts' mean size (59% in HSE06 and 52% in PBEsol). Of the 34 that were measured at 0.3 eV or more, it gave 33 the right sign and 1 almost no shift, but it gave the smaller shift of Si–H in silicon the wrong sign. All are lines of O, C, Si, Ge or As, so no metal's line was checked, and none was measured at a lone defect in a bulk crystal. They are of the same bond at a surface, at an interface or in a film, where its strain, screening and charge differ. Our shift was too large in 13 of the 14 where our defect was charged (mostly O–H), and too small in 15 of the 22 where it was neutral. On 6 shifts between two forms of a guest, mostly in heavily doped or implanted samples, r²SCAN's mean miss was 2.55 eV (89%), with every sign right. Most of that miss is from two shifts in SiO₂ between forms of opposite charge, which it made about 2.5 times too large.", "known_error": "In our tests in r²SCAN, a cell about twice as large moved 35 shifts at 16 charged defects by a mean 0.02 eV (1.5% of their mean size) and at most 0.08, and 12 shifts at 6 neutral ones by a mean 0.04 eV (6%) and at most 0.15, at a deep defect in silicon. A cutoff of 600 eV with harder PAW files for the light elements moved 20 shifts by a mean 0.01 eV (0.7%). Like atoms' core levels in the perfect cells differ by up to 0.04 eV, and mostly by under 0.01, so a shift of under 0.1 eV means little. Searching 47 defects again, with three times the random moves, found a state that was over 0.1 eV lower at 5 of their 154 stable charges (3%), all in oxides.", "notes": ["This PAW file for As freezes the shallow 3d shell that holds the hole, which can put its shifts off, above all beside O or F. ", "In our tests on a few gas molecules, the frozen core of this PAW file for Al put two Al 2p shifts a mean 0.15 eV (12%) off all-electron ΔSCF's in PySCF."], "lines": [{"line": "As 3d", "atom": "As1", "which": "the defect's own As", "neighbours_in_r²SCAN": "3 O at 2.00 Å", "Bader_charge_in_r²SCAN_e": 0.56, "against": "the line of As_Al(+2) in the same crystal", "shift_eV": {"r²SCAN": -6.33, "HSE06": -6.22, "PBEsol": -5.92}, "agreement_between_methods": "The three methods agree on the sign. They span 0.41 eV, or 7% of their mean size.", "parts_in_r²SCAN_eV": {"initial_state": -6.83, "screening": 0.5}, "alignment_and_images_included_in_r²SCAN_eV": -1.32, "reference_sites_in_r²SCAN": [{"neighbours": "6 O at 1.80 to 1.89 Å", "Bader_charge_e": 2.73}]}, {"line": "Al 2p", "atom": "Al5", "which": "the Al whose bonds the defect changes most, or one of several such, which is on or near a site of its own, 2.7 Å from the nearest part of the defect", "neighbours_in_r²SCAN": "6 O at 1.85 to 2.23 Å", "Bader_charge_in_r²SCAN_e": 2.47, "against": "the line of Al in the perfect crystal", "shift_eV": {"r²SCAN": -0.72, "HSE06": -0.63, "PBEsol": -0.76}, "agreement_between_methods": "The three methods agree on the sign. They span 0.13 eV, or 18% of their mean size.", "parts_in_r²SCAN_eV": {"initial_state": -0.37, "screening": -0.35}, "alignment_and_images_included_in_r²SCAN_eV": -0.59, "reference_sites_in_r²SCAN": [{"neighbours": "6 O at 1.86 to 1.97 Å", "Bader_charge_e": 2.51}]}, {"line": "O 1s", "atom": "O4", "which": "the O whose bonds the defect changes most, or one of several such, which is on or near a site of its own, 2.0 Å from the nearest part of the defect", "neighbours_in_r²SCAN": "3 Al at 1.82 to 1.91 Å and 1 As at 2.00 Å", "Bader_charge_in_r²SCAN_e": -1.56, "against": "the line of O in the perfect crystal", "shift_eV": {"r²SCAN": -1.34, "HSE06": -1.32, "PBEsol": -1.28}, "agreement_between_methods": "The three methods agree on the sign. They span 0.06 eV, or 5% of their mean size.", "parts_in_r²SCAN_eV": {"initial_state": -0.82, "screening": -0.52}, "alignment_and_images_included_in_r²SCAN_eV": -0.6, "reference_sites_in_r²SCAN": [{"neighbours": "4 Al at 1.86 to 1.97 Å", "Bader_charge_e": -1.67}]}], "structure_in_r²SCAN": {"shape": "One As lies 0.83 Å from a 6-fold site of Al, with 3 O at 2.00 Å.", "largest_force_eV_per_Å": 0.03, "triplet_above_the_closed_shell_at_this_structure_and_k_point_eV": 2.3, "nearest_and_most_shifted_atoms": {"columns": "atom, x, y and z (Å from the defect's middle), Bader charge (e), and initial-state shift (eV; Al 2p, As 3d and O 1s) from its own site in the perfect crystal, or for one of the defect's own atoms from its reference", "rows": ["As1 0.000 0.000 0.000 +0.56 -6.83", "O2 -1.098 -1.672 0.062 -1.56 -0.81", "O3 1.998 -0.116 0.062 -1.56 -0.81", "O4 -0.899 1.790 0.062 -1.56 -0.82", "Al5 0.001 0.000 2.651 +2.47 -0.37", "O6 -1.588 -0.035 -2.313 -1.65 -1.83", "O7 0.825 -1.358 -2.313 -1.65 -1.83", "O8 0.764 1.393 -2.314 -1.65 -1.83", "O9 -1.790 0.103 2.214 -1.69 -0.59", "O10 0.807 -1.602 2.214 -1.69 -0.59", "O11 0.984 1.500 2.214 -1.69 -0.59", "Al12 2.458 1.430 0.897 +2.51 -0.60", "Al13 -2.467 1.413 0.897 +2.51 -0.60", "Al14 0.011 -2.843 0.897 +2.51 -0.60", "Al15 -2.324 -1.338 -1.358 +2.51 -0.78", "Al16 0.004 2.683 -1.358 +2.51 -0.78", "Al17 0.001 0.000 -3.279 +2.52 -1.29", "Al18 0.002 -2.753 -3.030 +2.50 -0.95", "O19 -0.718 -1.501 -4.345 -1.67 -0.96", "O20 -0.940 1.373 -4.345 -1.67 -0.96", "O21 1.660 0.128 -4.345 -1.67 -0.96"]}, "references": {"As_Al(+2)": "One As lies on a 6-fold site of Al, with 6 O at 1.80 to 1.89 Å."}, "primitive_cell_Å": ["-4.7596 0.0000 0.0000", "2.3798 -4.1219 0.0000", "-2.3798 1.3740 4.3321"], "supercell_matrix": [[-2, -3, -1], [0, 2, -1], [3, 0, -1]], "nearest_image_Å": 12.7}, "run_times": ["r²SCAN relaxation in VASP, with core levels and a triplet's single point, 2 runs (190 atoms): 765 to 783 s each on 16 vCPUs (AMD EPYC).", "r²SCAN relaxation of the perfect cell in VASP, with core levels and Bader charges (190 atoms): 284 s on 16 vCPUs (AMD EPYC).", "r²SCAN single point in VASP, and its Bader charges in critic2, 3 runs (190 atoms): 196 to 342 s each on 16 vCPUs (AMD EPYC).", "r²SCAN single points without a core hole and with each, in VASP, from a semilocal warm-up, 4 runs (190 atoms): 274 to 949 s each on 16 vCPUs (AMD EPYC).", "HSE06 single point without a core hole, in VASP, from a semilocal warm-up, 3 runs (190 atoms): 912 to 1,534 s each on 16 vCPUs (AMD EPYC).", "HSE06 single point with a core hole, in VASP, from a semilocal warm-up, 6 runs (190 atoms): 659 to 1,222 s each on 16 vCPUs (AMD EPYC, Intel Xeon).", "PBEsol single points without a core hole and with each, in VASP, from a semilocal warm-up, 4 runs (190 atoms): 173 to 335 s each on 16 vCPUs (AMD EPYC).", "PBEsol single point without a core hole, in VASP, from a semilocal warm-up (190 atoms): 63 s on 16 vCPUs (Intel Xeon)."]}